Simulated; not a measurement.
{"formula": "K2LiAlF6", "space_group": "Fm-3m", "property": "Seebeck coefficient against doping and temperature", "of": {"carriers": "electrons"}, "method": {"name": "Boltzmann equation at a constant relaxation time, on r²SCAN's bands with spin–orbit coupling", "program": "The DFT code and BoltzTraP2 26.3.1", "known_error": "In our only tests with gaps over 1 eV in r²SCAN, on three oxides and TiCoSb, whose gaps reach 2.2 eV, it fell short of all 14 measured coefficients, typically by a third."}, "notes": ["BoltzTraP2 interpolated the bands from 45 k-points that symmetry leaves distinct, and misses further points near the edges by about 1 meV.", "Each mass is that of one parabolic band with as many electrons and the same conductivity or Seebeck coefficient.", "While one sign of carrier conducts, the coefficient depends on how the relaxation time changes with energy, and not on its length. The second set of values has scattering in proportion to the density of states, which in doped crystals missed measurements by more, nearly always falling short, and sometimes had the wrong sign.", "The highest power factor is sought among the dopings of 10¹⁷ to 10²¹ per cm³ that give the coefficient the carriers' own sign, and leave the Fermi level within 0.5 eV of the gap.", "Doping only moves the Fermi level in the static crystal's bands, which is crude at 10²¹ per cm³. Phonon drag and polarons are left out, and whether the crystal can be so doped or so heated isn't calculated.", "The remaining notes are on the crystal's structure and ground state.", "The gap of a halide in r²SCAN is typically 25 to 35% too narrow, by our tests."], "caution": "Some of these results are doubtful; see the notes after them.", "values": {"net_doping_per_cm3": [1e+18, 1e+19, 1e+20, 1e+21], "seebeck_coefficient_microvolt_per_K": {"300 K": [-420, -228, -76, null], "600 K": [-510, -313, -136, null], "900 K": [-563, -366, -179, null]}, "seebeck_coefficient_with_scattering_by_density_of_states_microvolt_per_K": {"300 K": [-371, -185, -51, null], "600 K": [-462, -268, -100, null], "900 K": [-515, -318, -138, null]}, "conductivity_over_relaxation_time_1e18_per_ohm_m_s": {"300 K": [0.05, 0.49, 4.8, null], "600 K": [0.049, 0.49, 4.8, null], "900 K": [0.048, 0.48, 4.7, null]}, "fermi_level_above_the_conduction_band_bottom_eV": {"300 K": [-0.06, 0.01, 0.13, null], "600 K": [-0.18, -0.05, 0.12, null], "900 K": [-0.31, -0.13, 0.09, null]}, "conductivity_mass_in_electron_masses": {"300 K": [0.57, 0.57, 0.58, null], "600 K": [0.58, 0.58, 0.59, null], "900 K": [0.59, 0.59, 0.6, null]}, "seebeck_mass_in_electron_masses": {"300 K": [0.56, 0.56, 0.57, null], "600 K": [0.57, 0.57, 0.57, null], "900 K": [0.57, 0.57, 0.57, null]}, "highest_power_factor_over_relaxation_time_1e10_W_per_m_K2_s": {"300 K": 3.1, "600 K": 8.8, "900 K": 16}, "doping_at_that_power_factor_per_cm3": {"300 K": 4e+19, "600 K": 1e+20, "900 K": 2e+20}, "seebeck_coefficient_at_that_power_factor_microvolt_per_K": {"300 K": -129, "600 K": -130, "900 K": -131}, "gap_of_these_bands_eV": 8.88}, "structure": {"cell": {"a": 7.816}, "sites": [["K", "8c", 0.25, 0.25, 0.25], ["Li", "4a", 0, 0, 0], ["Al", "4b", 0.5, 0.5, 0.5], ["F", "24e", 0.2671, 0, 0]], "relaxed_in": "r²SCAN", "starting_structure": "a measured one from the Crystallography Open Database"}, "ground_state": {"method": "r²SCAN", "program": "dft", "energy_above_hull_meV_per_atom": 0, "magnetic_order": "none"}, "notes_on_the_results": {"notes": ["The bands have a gap of 8.88 eV, against a gap of 8.89 eV without spin–orbit coupling.", "Within 0.3 eV of their bottom, the conduction bands have minima at Γ (one valley).", "A null Seebeck coefficient at one doping is where the Fermi level would lie over 0.5 eV beyond the gap, which wasn't calculated."]}, "run_times": {"this_property": ["r²SCAN+SOC single point with band energies, 2 runs (10 atoms, 4×4×4 k-mesh): 7 s (bands at 7 k-points) and 9 s (bands at 20 k-points) on 4 vCPUs (AMD EPYC).", "r²SCAN+SOC single point with band energies (10 atoms, 4×4×4 k-mesh, bands at 46 k-points): 6 s on 16 vCPUs (AMD EPYC).", "BoltzTraP2, band interpolation and Boltzmann transport (10 atoms, 10 bands, 45 irreducible k-points): 8 s on 4 vCPUs (AMD EPYC).", "BoltzTraP2, band interpolation and search for valleys (10 atoms, 10 bands, 45 irreducible k-points): 3 s on 4 vCPUs (AMD EPYC).", "Together these used 3.4 vCPU-minutes."]}}